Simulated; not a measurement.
{"formula": "LaAlO3", "space_group": "Pm-3m", "property": "surface energy and band edges", "of": {"face": "(1 0 0)", "termination": "half a plane of LaO, with AlO2 at 1.89 Å beneath it as cut"}, "method": {"name": "r²SCAN on a slab, with HSE06 for the band edges that are marked so", "program": "dft", "known_error": "In our tests on ten faces, ionisation energies were on average 0.4 eV off in HSE06 and 0.8 in r²SCAN, and up to 1.1 and 1.7 too low (MgO), and seven faces' affinities 0.3 and 0.4 eV off on average, and up to 0.9 and 1.2; the surface energy is untested."}, "notes": ["The band edges are the crystal's own, and leave out the face's states in the gap.", "The cut leaves half of one plane on each side, and a face that ends in a whole plane can have very different values.", "The cut breaks 41.8 La–O (2.68 Å) and 7.0 Al–O (1.89 Å) bonds per nm², for the two new faces together.", "The slab is bare and stoichiometric. A learned potential (PET-OMat) chose its cut and starting positions, from which r²SCAN relaxed it, with its middle held. A reconstruction may have been missed.", "The remaining notes are on the crystal's structure and ground state.", "A measured crystal that otherwise matches it is reported with a distortion to a lower symmetry, which the calculated one lacks.", "The gap in r²SCAN is typically 20 to 30% too narrow, by our tests."], "values": {"surface_energy_J_per_m2": 1.98, "ionisation_energy_eV": 4.17, "electron_affinity_eV": 0.15, "ionisation_energy_hse06_eV": 4.75, "electron_affinity_hse06_eV": -0.11, "gap_at_face_eV": 3.03, "filled_surface_states_above_valence_top_eV": 0.17, "empty_surface_states_below_conduction_bottom_eV": 0.81, "tensile_surface_stress_averaged_over_directions_N_per_m": 0.5, "outer_atoms_move_out_from_slab_middle_A": {"La": -0.21, "O": 0.04}}, "structure": {"cell": {"a": 3.787}, "sites": [["La", "1a", 0, 0, 0], ["Al", "1b", 0.5, 0.5, 0.5], ["O", "3c", 0, 0.5, 0.5]], "relaxed_in": "r²SCAN", "starting_structure": "a calculated one from the Materials Project", "slab": {"atoms": 60, "thickness_A": 22.7, "surface_cell": {"a": 3.79, "b": 7.57, "gamma": 90.0}}}, "ground_state": {"method": "r²SCAN", "program": "dft", "energy_above_hull_meV_per_atom": 0, "magnetic_order": "none"}, "run_times": {"this_property": ["The learned potential PET-OMat, first guess at the structure, which DFT may not use (5 atoms): 14 s on 4 vCPUs (AMD EPYC).", "The learned potential PET-OMat, screening and relaxations of candidate slabs, 3 runs (at most 128 atoms): from 45 s (1 face) to 2.2 min (7 faces) on 16 vCPUs, summing to 3.9 min.", "r²SCAN relaxation in a fixed cell, 6 runs (cell with vacuum): from 56 s (60 atoms, 9 k-points, 7 steps) to 12 min (100 atoms, 6 k-points, 9 steps) on 16 vCPUs, summing to 25 min.", "r²SCAN single point, 6 runs (cell with vacuum): from 14 s (60 atoms, 12 k-points) to 88 s (100 atoms, 9 k-points) on 16 vCPUs, summing to 4.0 min.", "r²SCAN single point, 6 runs: from 3 s (10 atoms, 108 k-points) to 41 s (40 atoms, 18 k-points, cell with vacuum) on 4 vCPUs (AMD EPYC), summing to 2.1 min.", "r²SCAN single point with band energies, 3 runs (cell with vacuum): from 76 s (80 atoms, 12 k-points, bands at 22 k-points) to 3.7 min (100 atoms, 9 k-points, bands at 16 k-points) on 16 vCPUs, summing to 7.8 min.", "r²SCAN single point with band energies, 2 runs (5 atoms, bands at 1 k-point): 2 s (5×5×5 k-mesh) and 2 s (128 k-points) on 4 vCPUs (AMD EPYC).", "HSE06 single point with band energies (5 atoms, 5×5×5 k-mesh, bands at 1 k-point): 4 s on 16 vCPUs (AMD EPYC).", "HSE06 single point, 3 runs (cell with vacuum): from 11 min (40 atoms, 8 k-points) to 50 min (70 atoms, 4 k-points) on 16 vCPUs, summing to 74 min.", "Together these used 31 vCPU-hours.", "These runs were for 3 cuts of its faces together."]}}